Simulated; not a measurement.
{"formula": "Ca4ScIn5", "space_group": "P4/mmm", "property": "plasma frequency and Fermi velocity", "method": {"name": "r²SCAN", "program": "The DFT code and BoltzTraP2 26.3.1", "known_error": "In our tests on 28 metals, its plasma frequencies missed the measured ones by 13% in the median and were mostly too high, most of all in the magnets Fe and FeSn, at 1.7 and 2.6 times the measured."}, "notes": ["BoltzTraP2 interpolated the bands from 546 irreducible k-points. The sums over the Fermi surface are at 300 K, without spin–orbit coupling. The plasma frequency is Drude's, unscreened. All electrons are taken to have one mean free path λ, which isn't calculated. Correlations that make electrons heavier are left out."], "structure": {"cell": {"a": 3.759, "c": 19.101}, "sites": [["Ca", "2g", 0, 0, 0.1908], ["Ca", "2g", 0, 0, 0.3967], ["Sc", "1a", 0, 0, 0], ["In", "1d", 0.5, 0.5, 0.5], ["In", "2h", 0.5, 0.5, 0.0849], ["In", "2h", 0.5, 0.5, 0.2938]], "relaxed_in": "r²SCAN", "starting_structure": "a calculated one from the Alexandria database"}, "values": {"plasma_frequency_eV": 4.69, "rms_fermi_velocity_1e5_m_per_s": 7.18, "resistivity_times_mean_free_path_1e-16_ohm_m2": 17.1, "lowest_plasma_frequency_eV": 3.96, "highest_plasma_frequency_eV": 5.02, "resistivity_times_mean_free_path_along_best_axis_1e-16_ohm_m2": 15.4, "resistivity_times_mean_free_path_along_worst_axis_1e-16_ohm_m2": 22.3}, "ground_state": {"method": "r²SCAN", "program": "dft", "energy_above_hull_meV_per_atom": 20, "magnetic_order": "none"}, "notes_on_the_results": {"notes": ["The plasma frequency is 5.02 eV in the ab plane and 3.96 along c, with a root mean square of 4.69. On their own k-mesh, these sums have 0.44 states per eV and atom at the Fermi level.", "The resistivity times λ is 15.4 × 10⁻¹⁶ Ω m² in the ab plane and 22.3 along c, with a harmonic mean of 17.1."]}, "run_times": {"this_property": ["r²SCAN single point with band energies (10 atoms, 162 k-points, bands at 44 k-points): 22 s on 4 vCPUs (AMD EPYC).", "r²SCAN single point with band energies, 6 runs (10 atoms, 162 k-points): from 17 s (bands at 100 k-points) to 38 s (bands at 320 k-points) on 16 vCPUs (AMD EPYC), summing to 2.4 min.", "BoltzTraP2, band interpolation and Boltzmann transport, 4 runs (10 atoms, 10 bands): from 10 s (44 irreducible k-points) to 12 s (546 irreducible k-points) on 4 vCPUs (Intel Xeon), summing to 43 s.", "Together these used 43 vCPU-minutes."]}}